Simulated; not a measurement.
{"formula": "GdY2Pd3In3", "space_group": "Amm2", "property": "orbital make-up of the electronic states", "method": {"name": "r²SCAN, with Löwdin's projections of the states", "program": "our DFT code", "known_error": "In our tests on 61 crystals, our DFT code and VASP agreed within 0.05 eV on a centre and 1 point on a share nine times in ten, but another choice of orbitals often changes a share by 10 to 60% of itself, and typically moves a centre by 0.1 eV, or by 0.3 for an early metal's d and 0.7 for a metal's p."}, "notes": ["Our DFT code projects the states on free atoms' orbitals, made orthogonal by Löwdin's method, and our own script averages over energy, so counts and shares are approximate.", "A shell's centre is the mean energy of the middle 80% of its filled states, over all its element's atoms, and its marks are the means around their 10% and 90% points. Its count includes its share of the bonds, so a formally empty shell has one too.", "r²SCAN puts Gd's filled 4f states about 3 eV too high, and its empty ones too low.", "Energies are from the Fermi level, and states are counted down to −12 eV, or −17 for Gd 5d, Y 4d, In 5s and In 5p. A shell may have gaps between its marks, so its centre is a mean and needn't be a level. Weight in a distant band can pull a mark far out, and the centre too.", "Densities of states are of both spins, and are converged to about 5%, except beside narrow peaks and in dips. Those at the Fermi level are averaged over about 0.1 eV, so beside a steep edge they take in its tail.", "The rest of the states lies in shells that aren't named, such as most elements' outer s, or in no orbital, as between the atoms. Most metals' empty p shells aren't projected on, so their neighbours' counts and shares take in part of that weight.", "The d shells of Gd and Y are wide enough to take in part of the neighbours' states, so their weight in the filled states and at the Fermi level can be too high.", "These states are calculated without spin–orbit coupling, which would split Gd 4f and In 5p.", "The remaining notes are on the crystal's structure and ground state.", "r²SCAN can choose the wrong magnetic order in a metal."], "caution": "The crystal's structure or ground state is in some doubt; see the notes after the results.", "values": {"filled_shells": {"Gd 5d": {"electrons_per_atom": 2.1, "centre_eV": -2.31, "lower_mark_eV": -5.5, "upper_mark_eV": -0.3}, "Gd 4f": {"electrons_per_atom": 7.1, "centre_eV": -5.45, "lower_mark_eV": -5.5, "upper_mark_eV": -5.4}, "Y 4d": {"electrons_per_atom": 2.0, "centre_eV": -2.23, "lower_mark_eV": -5.4, "upper_mark_eV": -0.2}, "Pd 4d": {"electrons_per_atom": 9.3, "centre_eV": -3.33, "lower_mark_eV": -4.1, "upper_mark_eV": -2.4}, "In 5s": {"electrons_per_atom": 1.1, "centre_eV": -5.81, "lower_mark_eV": -7.6, "upper_mark_eV": -1.8}, "In 5p": {"electrons_per_atom": 2.2, "centre_eV": -2.34, "lower_mark_eV": -5.2, "upper_mark_eV": -0.3}}, "states_at_the_fermi_level_per_eV_per_atom": 0.67, "mean_states_per_eV_per_atom_in_ranges_from_the_fermi_level": {"−1.5 to 0 eV": 0.52, "−0.3 to 0 eV": 0.66, "0 to 0.3 eV": 0.59, "0 to 1.5 eV": 0.47}, "shares_at_the_fermi_level_percent": {"In 5p": 35, "Y 4d": 32, "Gd 5d": 14, "Pd 4d": 8, "In 5s": 1, "Gd 4f": 1, "the rest": 9}, "states_at_the_fermi_level_per_eV_per_atom_of_its_element": {"Gd 5d": 0.81, "Gd 4f": 0.06, "Y 4d": 0.95, "Pd 4d": 0.17, "In 5s": 0.029, "In 5p": 0.69}}, "structure": {"cell": {"a": 3.854, "b": 13.307, "c": 7.688}, "sites": [["Gd", "2a", 0, 0, 0], ["Y", "4d", 0, 0.204, 0.386], ["Pd", "2a", 0, 0, 0.5923], ["Pd", "4e", 0.5, 0.1665, 0.0907], ["In", "2b", 0.5, 0, 0.335], ["In", "4e", 0.5, 0.1298, 0.7186]], "relaxed_in": "r²SCAN", "starting_structure": "a calculated one from the Open Quantum Materials Database"}, "ground_state": {"method": "r²SCAN", "program": "our DFT code", "energy_above_hull_meV_per_atom": 0, "magnetic_order": "ferromagnetic", "kind_of_order_is_decided_in_this_method": false}, "notes_on_the_results": {"notes": ["Within 1.5 eV of the Fermi level the density of states, per eV and atom and averaged over about 0.1 eV, is highest (1.36) at the upper end of that range. Within 1.5 eV of the Fermi level it is lowest (0.26) at the lower end of that range.", "The remaining notes are on the crystal's structure and ground state.", "The magnetic order is undecided, since the lowest states are too close to rank with confidence."]}, "run_times": {"this_property": ["Our DFT code, r²SCAN single point with density of states (9 atoms, 324 k-points, 1,700-point k-mesh for the density of states, spin-polarised): 1.8 min on 16 vCPUs (AMD EPYC)."]}}